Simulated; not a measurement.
{"formula": "Sr12Zn5In", "space_group": "Immm", "property": "relaxed structure and formation energy", "method": {"name": "r²SCAN", "program": "dft", "known_error": "On alloys and other crystals with few anions or none in our tests, it missed measured formation enthalpies by 0.05 eV per atom and volumes by 1.5% on average. Its competing phases and elements may have used any of our builds. Put on one zero, their energies agreed within 0.13 meV per atom in nine of ten, but about one magnetic run in fifty ended in another state."}, "notes": ["A learned potential took the relaxation's first steps, and DFT finished it. No distortion of lower symmetry was looked for, except any that an order of spins or orbitals brings, so the crystal may be unstable against one.", "The hull is built from a list of measured and predicted phases of these elements, in the same method. Most of those were relaxed by a learned potential and then loosely by DFT, which in a few left the potential's cell as it was.", "The states at the Fermi level are averaged over about 0.1 eV.", "A label such as Sr1 counts that element's sites, in the structure's order.", "The formation energy is relative to fcc Sr (ferromagnetic in r²SCAN, unlike the real metal; the moments lower that metal by about 8 meV per Sr atom), hcp Zn and tetragonal In.", "Our list of phases has no other structure of this formula, so none was compared.", "r²SCAN can give a metal moments that are too large, or that the real one lacks, and can choose the wrong order."], "caution": "Some of these results are doubtful; see the notes after them.", "structure": {"cell": {"a": 10.62, "b": 11.222, "c": 11.609}, "sites": [["Sr", "8l", 0, 0.1839, 0.2452], ["Sr", "8m", 0.3097, 0, 0.3351], ["Sr", "8n", 0.2749, 0.1766, 0], ["Zn", "2a", 0, 0, 0], ["Zn", "4g", 0, 0.338, 0], ["Zn", "4j", 0.5, 0, 0.1093], ["In", "2c", 0.5, 0.5, 0]], "relaxed_in": "r²SCAN", "before_relaxation": {"source": "a calculated one from the Alexandria database", "space_group": "Immm", "cell": {"a": 10.678, "b": 11.197, "c": 11.624}, "sites": [["Sr", "8l", 0, 0.188, 0.2464], ["Sr", "8m", 0.304, 0, 0.3329], ["Sr", "8n", 0.2746, 0.1789, 0], ["Zn", "2a", 0, 0, 0], ["Zn", "4g", 0, 0.3418, 0], ["Zn", "4j", 0.5, 0, 0.1136], ["In", "2c", 0.5, 0.5, 0]]}}, "values": {"formation_energy_eV_per_atom": -0.162, "energy_above_hull_meV_per_atom": 26, "cohesive_energy_eV_per_atom": 1.9, "band_gap_eV": 0.0, "states_at_fermi_level_per_eV_per_atom": 0.69, "unenhanced_sommerfeld_coefficient_mJ_per_K2_per_mol_of_atoms": 1.63, "density_g_per_cm3": 3.58, "volume_Å3_per_atom": 38.43, "magnetic_order": "ferromagnetic", "kind_of_order_is_decided_in_this_method": false, "net_moment_μB_per_formula_unit": 0.26, "dimensions_of_bonding": 3, "is_polar": false, "nearest_neighbours_Å": {"Zn–Zn": 2.54, "Sr–Zn": 3.31, "Sr–In": 3.61}, "neighbours": {"Sr1": "3 Zn (1 at 3.33, 1 at 3.52 and 1 at 3.93 Å), 1 In at 3.61 Å and 9 Sr at 4.02 to 4.19 Å", "Sr2": "3 Zn (1 at 3.31 and 2 at 3.32 Å), 1 In at 3.81 Å and 8 Sr at 3.83 to 4.20 Å", "Sr3": "4 Zn (2 at 3.35, 1 at 3.44 and 1 at 3.53 Å) and 7 Sr at 3.96 to 4.20 Å", "Zn1": "8 Sr (4 at 3.52 and 4 at 3.53 Å)", "Zn2": "8 Sr (4 at 3.32, 2 at 3.33 and 2 at 3.44 Å)", "Zn3": "1 Zn at 2.54 Å and 8 Sr (2 at 3.31, 4 at 3.35 and 2 at 3.93 Å)", "In": "8 Sr (4 at 3.61 and 4 at 3.81 Å)"}, "lowest_mixture_of_other_formulas": [{"formula": "SrZn", "space_group": "Pnma", "share_of_atoms": 0.556, "formation_energy_eV_per_atom": -0.201, "structure_is_from": "the Materials Project"}, {"formula": "Sr", "share_of_atoms": 0.247}, {"formula": "Sr28In11", "space_group": "Imm2", "share_of_atoms": 0.197, "formation_energy_eV_per_atom": -0.388, "structure_is_from": "the Materials Project"}], "energy_above_that_mixture_meV_per_atom": 26}, "notes_on_the_results": {"notes": ["The magnetic order is undecided, since the lowest states are too close to rank with confidence."]}, "run_times": {"relaxation_and_ground_state": ["The learned potential PET-MAD, first guess at the structure, which DFT may not use (18 atoms): 10 s on 4 vCPUs (AMD EPYC).", "r²SCAN single point (18 atoms, 16 k-points, spin-polarised): 2.4 min on 4 vCPUs (Intel Xeon).", "r²SCAN single point, 12 runs (light settings): from 11 s (18 atoms, 72 k-points) to 4.7 min (72 atoms, 16 k-points, spin-polarised) on 16 vCPUs, summing to 19 min.", "r²SCAN relaxation, 9 runs (spin-polarised): from 79 s (18 atoms, 5×5×5 k-mesh, 2 steps) to 22 min (72 atoms, 48 k-points, 2 steps) on 16 vCPUs, summing to 72 min.", "r²SCAN single point with band energies (18 atoms, 192 k-points, bands at 70 k-points, spin-polarised): 2.9 min on 16 vCPUs (Intel Xeon).", "Together these used 25 vCPU-hours."]}}